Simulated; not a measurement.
{"material": "amorphous SiO₂/largely crystalline HfO₂ with an oxide layer of 50% Mo and 50% P", "family": "dipole layers between amorphous silica and largely crystalline hafnia", "design": {"dopant": "Mo", "codopant": "P", "share": 50}, "added_cations_1e14_per_cm2": {"Mo": 3.63, "P": 3.63}, "method": "Learned potentials made this structure. NEP89 quenched the two films, and PET-MAD relaxed them, and then, with every mass set to 25 u, melted the middle of the stack at 5000 K, held it at 3200 K for 4.5 ps, cooled it to 1400 K in 9 ps and then to 100 K, and relaxed it. r²SCAN at 500 eV (PAW, Γ point, dipole correction) then relaxed it for up to 12 steps, towards 0.12 eV/Å. Atoms tagged 0 stayed where the potentials put them, and those tagged 2 moved as one body. The undoped stacks' and crystalline oxides' values were calculated beforehand in the DFT code, with the same PAW files. A threshold shift is the vacuum step of a blank, which is the same stack with a layer of HfO₂, less this stack's. In trials with P alone, no chain of bonds joined the silica to the hafnia in 3 of 16 cells. The shift of such a cell is that of two separate faces with the oxide between them, and not of a bonded gate stack.", "check_against_measurements": "This method missed its check: for six elements, differences between mean shifts were 0.32 V off, where 0.25 was allowed and predicting no change gives 0.44. That supports a large change's direction, and not its size. The other quantities are unchecked. No measured shift was compared for Mo. No measured shift was compared for P.", "limits": "There is no silicon channel, gate metal or fixed charge, and the layer was put at the interface by hand. The potentials have no explicit long-range electrostatics. PET-MAD's energies favour large dipoles more than r²SCAN's do, so it probably exaggerates differences between layers. The slab's free faces can set its gap. The melt's height is fixed by an assumed volume for each oxide, which the added thickness mostly repeats.", "note": "This is one small glass. Its step scatters from glass to glass by 0.6 to 1.2 V, depending on the layer, so only the mean of many is a prediction. A state's shares are as the DFT code divides it among the atoms, and another division would give other shares.", "zero_of_the_shifts": "The blank only adds HfO₂ to HfO₂, which should shift nothing, yet its vacuum step lies 0.26 ± 0.05 V from that of the stack with no layer, for an unknown cause. So the zero of these shifts is unsure by about that much, and those from the blank were mostly more negative than the measured ones.", "threshold_shift_of_all_cells_V": {"mean": -0.335, "standard_error": 0.084, "cells": 124, "mean_from_the_stack_with_no_layer": -0.061}, "r2SCAN": {"vacuum_step_hafnia_less_silica_eV": -1.592, "slab_gap_eV": 2.15, "highest_filled_state_shares": {"O": 0.94, "Si": 0.0, "Hf": 0.01, "Mo": 0.0, "P": 0.05}, "lowest_empty_state_shares": {"O": 0.36, "Si": 0.0, "Hf": 0.05, "Mo": 0.59, "P": 0.0}, "threshold_shift_V": 0.422, "largest_force_left_eV_per_angstrom": 0.115, "dopants": {"Mo": {"effective_coordination_number": 4.25, "oxygen_bond_angstrom": 1.804, "share_of_its_oxygens_on_Si": 0.06, "share_of_its_oxygens_on_Hf": 0.67}, "P": {"effective_coordination_number": 3.92, "oxygen_bond_angstrom": 1.538, "share_of_its_oxygens_on_Si": 0.13, "share_of_its_oxygens_on_Hf": 0.67}}, "Si_O_Si_bridges": 46, "oxygens_on_one_Si": 4, "O_O_bonds": 0}, "structure_from_the_learned_potentials": {"cell_angstrom": [10.5, 10.5, 31.0], "elements": "O O O O O Si Si O O O O O O O Si O O Si O O O Si Si Si Si O O Si O O O Si O Si O O O O O O O Si O O O Si O Si O O Si Si O O Si O Si O O Si Si O O O Si O Si O O Si O Si Hf Hf Hf Hf Hf O O O O Hf O O Hf O Hf Hf Hf O O O O Hf O Hf O O O O O O O O O O O O O O O Hf Hf O Hf O Hf O O O Hf O Hf O O O O Hf O Hf O Hf Hf Hf O O O O O O O O O Hf O O Mo O O O O O O Mo O O Mo P O O O O O P O O O O Mo O P O O P", "tags": "111011110011111000011110100010110000011011011000010000010010110001100001212121212122212122111222111222212211211212212212111122111111212212212211111111111111111111111111111111", "positions_angstrom": [[1.514, 9.338, 16.238], [2.658, 8.383, 12.816], [2.272, 4.549, 10.183], [6.349, 4.383, 5.964], [6.995, 8.907, 9.563], [3.536, 7.046, 12.699], [2.131, 4.466, 11.797], [4.6, 7.146, 11.452], [3.03, 7.819, 6.316], [0.044, 4.913, 8.694], [10.262, 0.308, 10.125], [8.444, 3.623, 12.678], [8.328, 9.86, 11.759], [5.73, 4.847, 11.41], [1.99, 9.735, 12.329], [4.617, 9.996, 6.484], [5.6, 1.878, 5.97], [1.66, 4.864, 8.751], [2.139, 3.711, 7.718], [2.397, 5.918, 12.425], [7.3, 7.282, 11.568], [7.246, 2.916, 13.528], [2.621, 9.87, 9.202], [7.954, 4.515, 6.228], [5.979, 6.41, 10.998], [3.749, 8.804, 8.665], [10.024, 2.492, 7.65], [2.183, 3.877, 6.097], [4.714, 2.473, 10.41], [4.959, 3.397, 8.043], [0.375, 9.665, 12.395], [9.703, 3.137, 11.744], [3.728, 3.622, 5.668], [8.817, 10.15, 6.364], [9.662, 0.844, 5.632], [1.021, 2.878, 5.502], [1.15, 9.013, 8.663], [5.897, 2.65, 12.696], [6.26, 6.42, 9.403], [2.187, 6.271, 8.155], [0.62, 3.899, 12.078], [4.927, 3.442, 11.683], [5.723, 0.973, 8.443], [9.46, 8.348, 10.043], [2.504, 10.018, 10.815], [6.803, 7.678, 8.515], [1.872, 5.429, 5.689], [10.202, 9.527, 9.147], [5.679, 7.827, 7.346], [2.374, 0.311, 13.509], [5.149, 3.364, 6.416], [10.038, 2.383, 6.022], [9.385, 9.998, 7.865], [8.171, 4.303, 7.843], [5.798, 0.552, 6.861], [3.166, 0.933, 8.777], [9.48, 3.697, 8.592], [8.848, 3.365, 5.482], [9.856, 1.603, 12.238], [4.233, 8.568, 7.151], [8.01, 8.566, 10.811], [9.28, 3.244, 10.16], [7.244, 10.468, 6.481], [8.555, 5.945, 5.712], [9.135, 7.288, 6.431], [3.419, 3.596, 12.29], [4.526, 1.972, 8.909], [8.223, 7.359, 7.79], [0.26, 7.228, 6.608], [1.817, 6.752, 6.644], [8.934, 8.699, 5.629], [9.784, 0.111, 11.671], [1.028, 1.369, 25.082], [5.93, 5.101, 21.416], [3.622, 3.12, 23.997], [2.879, 6.475, 20.129], [8.87, 6.619, 23.974], [1.112, 3.432, 21.717], [2.506, 4.868, 23.701], [6.526, 10.01, 21.655], [7.751, 4.87, 23.689], [9.961, 4.989, 21.377], [4.993, 3.124, 25.47], [7.435, 10.114, 25.507], [6.287, 1.368, 25.093], [1.36, 10.16, 21.376], [3.623, 6.621, 23.994], [5.576, 7.992, 15.243], [8.868, 10.119, 23.973], [2.179, 3.117, 25.518], [4.909, 7.441, 17.049], [9.288, 10.036, 21.807], [0.422, 4.406, 17.027], [6.287, 4.869, 25.09], [10.237, 3.119, 25.449], [1.032, 4.867, 25.084], [4.024, 8.526, 19.865], [10.052, 4.282, 19.45], [9.825, 8.736, 19.592], [5.032, 1.376, 23.512], [5.033, 8.37, 23.51], [7.436, 6.62, 25.505], [2.178, 6.62, 25.511], [5.116, 5.938, 19.685], [7.752, 8.369, 23.686], [10.279, 1.373, 23.492], [1.078, 6.226, 21.117], [9.141, 3.012, 21.848], [10.28, 8.373, 23.494], [3.344, 4.514, 16.697], [4.174, 9.552, 15.459], [6.289, 8.367, 25.089], [6.29, 6.866, 18.258], [7.435, 3.12, 25.507], [1.031, 8.37, 25.081], [3.849, 6.672, 21.839], [3.62, 10.122, 23.993], [4.991, 10.122, 25.465], [7.233, 8.299, 16.737], [2.177, 10.12, 25.514], [0.822, 8.591, 18.113], [9.236, 6.786, 21.864], [5.369, 1.176, 21.347], [7.704, 1.417, 14.028], [10.238, 6.62, 25.448], [4.992, 6.621, 25.47], [1.904, 10.242, 18.629], [5.476, 8.294, 21.416], [7.768, 4.843, 20.597], [8.045, 9.984, 20.064], [1.735, 8.209, 20.032], [0.131, 8.262, 21.382], [8.869, 3.12, 23.974], [0.144, 1.362, 21.412], [2.504, 1.372, 23.699], [10.28, 4.868, 23.496], [3.906, 10.104, 21.893], [2.507, 8.373, 23.701], [5.03, 4.874, 23.511], [4.165, 0.713, 19.705], [10.236, 10.125, 25.447], [7.751, 1.369, 23.696], [9.378, 1.303, 19.93], [7.943, 2.814, 20.138], [6.958, 6.427, 14.773], [2.743, 1.366, 16.145], [9.221, 4.651, 17.831], [6.306, 0.942, 16.089], [9.706, 8.435, 16.895], [4.396, 6.963, 14.045], [8.722, 4.942, 15.898], [6.808, 3.903, 14.759], [6.503, 9.626, 14.277], [2.89, 10.025, 20.129], [8.087, 3.316, 18.083], [6.824, 1.156, 19.858], [2.651, 10.399, 15.341], [2.378, 3.177, 20.848], [6.55, 6.791, 22.044], [1.763, 6.183, 15.165], [3.625, 2.899, 21.735], [6.254, 3.015, 21.411], [2.693, 4.359, 19.934], [7.218, 5.17, 15.577], [1.869, 6.763, 18.036], [1.899, 1.857, 20.198], [8.278, 10.185, 18.024], [6.798, 8.33, 19.673], [1.937, 5.437, 16.664], [8.502, 10.167, 15.563], [7.095, 0.341, 15.016], [8.519, 6.185, 18.274], [6.472, 5.228, 16.909], [8.427, 9.26, 16.851]]}, "structure_after_r2SCAN": {"cell_angstrom": [10.5, 10.5, 31.0], "elements": "O O O O O Si Si O O O O O O O Si O O Si O O O Si Si Si Si O O Si O O O Si O Si O O O O O O O Si O O O Si O Si O O Si Si O O Si O Si O O Si Si O O O Si O Si O O Si O Si Hf Hf Hf Hf Hf O O O O Hf O O Hf O Hf Hf Hf O O O O Hf O Hf O O O O O O O O O O O O O O O Hf Hf O Hf O Hf O O O Hf O Hf O O O O Hf O Hf O Hf Hf Hf O O O O O O O O O Hf O O Mo O O O O O O Mo O O Mo P O O O O O P O O O O Mo O P O O P", "tags": "111011110011111000011110100010110000011011011000010000010010110001100001212121212122212122111222111222212211211212212212111122111111212212212211111111111111111111111111111111", "positions_angstrom": [[1.833, 9.694, 16.182], [2.715, 8.424, 12.846], [2.286, 4.572, 10.183], [6.349, 4.383, 5.964], [6.998, 8.916, 9.557], [3.593, 7.084, 12.698], [2.157, 4.498, 11.795], [4.593, 7.195, 11.398], [3.03, 7.819, 6.316], [0.044, 4.913, 8.694], [10.293, 0.31, 10.117], [8.469, 3.641, 12.654], [8.37, 9.886, 11.738], [5.714, 4.882, 11.424], [2.044, 9.757, 12.31], [4.617, 9.996, 6.484], [5.6, 1.878, 5.97], [1.66, 4.864, 8.751], [2.139, 3.711, 7.718], [2.461, 5.936, 12.446], [7.29, 7.313, 11.567], [7.3, 2.93, 13.534], [2.621, 9.873, 9.183], [7.954, 4.515, 6.228], [5.972, 6.437, 10.99], [3.749, 8.804, 8.665], [10.024, 2.492, 7.65], [2.183, 3.877, 6.097], [4.765, 2.484, 10.424], [4.959, 3.397, 8.043], [0.43, 9.703, 12.409], [9.736, 3.16, 11.734], [3.728, 3.622, 5.668], [8.817, 10.15, 6.364], [9.662, 0.844, 5.632], [1.021, 2.878, 5.502], [1.15, 9.013, 8.663], [5.906, 2.721, 12.761], [6.271, 6.42, 9.4], [2.187, 6.271, 8.155], [0.636, 3.95, 12.077], [4.94, 3.465, 11.699], [5.723, 0.973, 8.443], [9.464, 8.348, 10.042], [2.53, 9.994, 10.792], [6.803, 7.678, 8.515], [1.872, 5.429, 5.689], [10.202, 9.527, 9.147], [5.679, 7.827, 7.346], [2.511, 0.414, 13.379], [5.149, 3.364, 6.416], [10.038, 2.383, 6.022], [9.385, 9.998, 7.865], [8.171, 4.303, 7.843], [5.798, 0.552, 6.861], [3.171, 0.948, 8.785], [9.48, 3.697, 8.592], [8.848, 3.365, 5.482], [9.924, 1.629, 12.22], [4.233, 8.568, 7.151], [8.018, 8.586, 10.807], [9.295, 3.242, 10.158], [7.244, 10.468, 6.481], [8.555, 5.945, 5.712], [9.135, 7.288, 6.431], [3.422, 3.596, 12.286], [4.537, 1.98, 8.922], [8.223, 7.359, 7.79], [0.26, 7.228, 6.608], [1.817, 6.752, 6.644], [8.934, 8.699, 5.629], [9.831, 0.131, 11.668], [1.578, 1.582, 24.965], [6.478, 5.286, 21.325], [4.173, 3.332, 23.88], [3.393, 6.687, 20.01], [9.421, 6.832, 23.857], [1.652, 3.661, 21.612], [3.056, 5.081, 23.585], [7.041, 10.204, 21.525], [8.302, 5.083, 23.572], [10.5, 5.193, 21.247], [5.544, 3.336, 25.354], [7.986, 10.326, 25.39], [6.838, 1.581, 24.976], [1.891, 10.37, 21.269], [4.174, 6.834, 23.878], [5.835, 7.978, 15.123], [9.419, 10.332, 23.856], [2.73, 3.33, 25.402], [5.304, 7.552, 16.983], [9.814, 10.246, 21.694], [0.823, 4.64, 16.785], [6.838, 5.082, 24.974], [10.788, 3.332, 25.332], [1.582, 5.08, 24.967], [4.535, 8.705, 19.726], [10.546, 4.483, 19.298], [10.323, 8.968, 19.49], [5.583, 1.588, 23.395], [5.584, 8.582, 23.394], [7.987, 6.832, 25.388], [2.729, 6.832, 25.394], [5.618, 6.117, 19.626], [8.302, 8.582, 23.57], [10.83, 1.586, 23.376], [1.591, 6.43, 20.974], [9.691, 3.212, 21.721], [10.831, 8.586, 23.377], [3.686, 4.942, 16.166], [4.419, 9.54, 15.205], [6.84, 8.58, 24.972], [6.752, 7.028, 18.16], [7.986, 3.333, 25.39], [1.582, 8.583, 24.965], [4.328, 6.916, 21.728], [4.171, 10.335, 23.877], [5.542, 10.335, 25.349], [7.665, 8.335, 16.622], [2.728, 10.333, 25.398], [1.273, 8.84, 18.008], [9.772, 6.989, 21.75], [5.883, 1.374, 21.21], [7.784, 1.418, 13.949], [10.789, 6.833, 25.332], [5.542, 6.834, 25.354], [2.388, 10.472, 18.551], [5.986, 8.48, 21.293], [8.293, 5.034, 20.496], [8.534, 10.17, 19.945], [2.237, 8.424, 19.91], [0.651, 8.476, 21.272], [9.42, 3.333, 23.857], [0.671, 1.572, 21.282], [3.055, 1.584, 23.582], [10.831, 5.08, 23.379], [4.434, 10.303, 21.776], [3.058, 8.586, 23.584], [5.581, 5.087, 23.394], [4.688, 0.895, 19.579], [10.786, 10.338, 25.331], [8.302, 1.582, 23.579], [9.9, 1.491, 19.803], [8.468, 3.002, 20.024], [7.136, 6.367, 14.703], [3.357, 1.549, 15.882], [9.674, 4.803, 17.69], [6.528, 0.766, 16.056], [10.142, 8.587, 16.793], [4.557, 6.991, 13.978], [8.993, 4.987, 15.787], [6.999, 3.854, 14.851], [6.811, 9.557, 14.166], [3.415, 10.212, 20.01], [8.567, 3.449, 17.979], [7.34, 1.357, 19.741], [3.014, 10.575, 15.167], [2.897, 3.396, 20.721], [7.059, 6.988, 21.95], [1.89, 6.709, 15.062], [4.154, 3.116, 21.599], [6.795, 3.197, 21.321], [3.207, 4.572, 19.8], [7.471, 5.163, 15.565], [2.31, 7.006, 17.891], [2.412, 2.086, 20.069], [8.667, 10.287, 17.89], [7.298, 8.489, 19.577], [2.258, 5.791, 16.428], [8.807, 10.229, 15.42], [7.331, 0.281, 14.938], [8.951, 6.329, 18.122], [6.801, 5.296, 16.928], [8.822, 9.341, 16.729]]}, "run_times": ["melt and quench of 2 cells with the learned potential PET-MAD, 64 runs (174 atoms): 2,265 to 5,448 s each on 4 vCPUs (AMD EPYC, Intel Xeon).", "r²SCAN relaxation, 127 runs (174 atoms): 117 to 1,138 s each on 16 vCPUs (AMD EPYC, Intel Xeon).", "HSE06 single point, 4 runs (174 atoms): 547 to 857 s each on 16 vCPUs (AMD EPYC)."]}